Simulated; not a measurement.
{"formula": "AcTeCl", "space_group": "P4/nmm", "property": "relaxed structure and formation energy", "method": {"name": "r²SCAN+rVV10", "program": "our DFT code", "known_error": "On compounds with a large volume per atom in our tests, it missed measured formation enthalpies by 0.06 eV per atom and volumes by 1.7% on average."}, "notes": ["A learned potential took the relaxation's first steps, and DFT finished it. No distortion of lower symmetry was looked for, except any that an order of spins or orbitals brings, so the crystal may be unstable against one.", "The values with spin–orbit coupling rest on a further run, with no atom moved. All the others leave it out. In our tests on six compounds, our DFT code and VASP differed by 0.01 eV per atom on average in the coupling's effect on the formation energy.", "The hull is built from a list of measured and predicted phases of these elements, in the same method. Most of those were relaxed by a learned potential and then loosely by DFT, which in a few left the potential's cell as it was.", "The formation energy is relative to fcc Ac, trigonal Te and Cl₂ molecules.", "Actinium has no stable isotope, so this crystal is radioactive.", "The gap in r²SCAN+rVV10 is typically 20 to 30% too narrow, by our tests.", "With spin–orbit coupling a gap in r²SCAN+rVV10 is usually too narrow, so it needn't be nearer the real one than the gap without."], "structure": {"origin_choice": 2, "cell": {"a": 4.671, "c": 8.478}, "sites": [["Ac", "2c", 0.25, 0.25, 0.2428], ["Te", "2c", 0.25, 0.25, 0.6423], ["Cl", "2a", 0.75, 0.25, 0]], "relaxed_in": "r²SCAN+rVV10", "before_relaxation": {"source": "a calculated one from the Alexandria database", "space_group": "P4/nmm", "origin_choice": 2, "cell": {"a": 4.691, "c": 8.55}, "sites": [["Ac", "2c", 0.25, 0.25, 0.2427], ["Te", "2c", 0.25, 0.25, 0.6403], ["Cl", "2a", 0.75, 0.25, 0]]}}, "values": {"formation_energy_eV_per_atom": -2.447, "energy_above_hull_meV_per_atom": 0, "cohesive_energy_eV_per_atom": 5.0, "band_gap_eV": 1.27, "gap_is_direct": true, "least_direct_gap_eV": 1.27, "density_g_per_cm3": 7.0, "volume_Å3_per_atom": 30.83, "magnetic_order": "none", "formation_energy_with_spin_orbit_eV_per_atom": -2.437, "band_gap_with_spin_orbit_eV": 0.99, "least_direct_gap_with_spin_orbit_eV": 0.99, "dimensions_of_bonding": 3, "is_polar": false, "nearest_neighbours_Å": {"Ac–Cl": 3.11, "Ac–Te": 3.39}, "neighbours": {"Ac": "4 Cl at 3.11 Å and 5 Te (1 at 3.39 and 4 at 3.44 Å)", "Te": "5 Ac (1 at 3.39 and 4 at 3.44 Å)", "Cl": "4 Ac at 3.11 Å"}, "lowest_mixture_of_other_formulas": [{"formula": "Ac2Te3", "space_group": "Pnma", "share_of_atoms": 0.556, "formation_energy_eV_per_atom": -1.921, "structure_is_by_analogy": true}, {"formula": "AcCl3", "space_group": "P6_3/m", "share_of_atoms": 0.444, "formation_energy_eV_per_atom": -2.962, "structure_is_from": "the Materials Project"}], "energy_above_that_mixture_meV_per_atom": -64}, "notes_on_the_results": {"notes": ["Through its 5 Te and 4 Cl, Ac shares faces with 4 Ac, edges with 8 Ac, and corners with 4 Ac.", "Another structure of this formula, one built by analogy with a form of LaTeCl, in space group Pnma, lies 3 meV per atom below the crystal, which counts as a tie, and has nearly the same volume.", "The relaxed crystal is itself among the listed phases, one built by analogy with a form of LaTeCl.", "No moments survive from a start with parallel spins.", "The band gap is direct, at Γ."]}, "run_times": {"relaxation_and_ground_state": ["The learned potential PET-MAD, first guess at the structure, which DFT may not use (6 atoms): 8 s on 4 vCPUs (AMD EPYC).", "Our DFT code, r²SCAN+rVV10 single point, 3 runs (6 atoms): from 14 s (36 k-points) to 46 s (75 k-points, spin-polarised) on 4 vCPUs (Intel Xeon), summing to 87 s.", "Our DFT code, r²SCAN+rVV10 relaxation (6 atoms, 75 k-points, 6 steps): 69 s on 4 vCPUs (Intel Xeon).", "Our DFT code, r²SCAN+rVV10 single point with band energies, 2 runs (6 atoms, 75 k-points): 15 s (bands at 3 k-points) and 24 s (bands at 58 k-points) on 4 vCPUs (Intel Xeon).", "Our DFT code, r²SCAN+rVV10+SOC single point with band energies (6 atoms, 36 k-points, bands at 10 k-points): 94 s on 4 vCPUs (Intel Xeon).", "Our DFT code, r²SCAN+rVV10+SOC single point with band energies (6 atoms, 36 k-points, with a search for the band edges over many further k-points): 1.7 min on 16 vCPUs (Intel Xeon).", "Together these used 46 vCPU-minutes."]}}